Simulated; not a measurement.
{"formula": "Ba3P4", "space_group": "Fdd2", "property": "vacancy", "of": {"defect": "P vacancy", "site": ["P", "16b", 0.097, 0.1729, 0.98], "charge": 0}, "method": {"name": "r²SCAN+rVV10 supercell, relaxed in a fixed cell", "program": "dft", "known_error": "In 25 pure metals the vacancy's energy was 0.3 eV from the measured one on average and up to 1.1 eV off, and five vacancies other than O's in compounds with a gap were 0.2 to 1.1 eV too low; no alloy or metallic compound was checked, and of magnetic compounds only two oxides, whose O vacancies were 0.3 and 0.9 eV too high."}, "notes": ["It is in a supercell of 70 atoms that repeats every 11.7 Å.", "In the compound the chemical potential of P is at most its element's, and wherever it is lower, the vacancy costs less by as much.", "This functional tends to spread electrons that may really be localised, with a distortion and a deep level, and no starting structure was made to localise a single one.", "Only the neutral defect was calculated, though in a crystal with a gap a charged one may cost less.", "An element's sites are numbered in the order in which the structure lists them."], "caution": "Some of these results are doubtful; see the notes after them.", "structure": {"cell": {"a": 14.838, "b": 18.179, "c": 6.19}, "sites": [["Ba", "8a", 0, 0, 0], ["Ba", "16b", 0.0055, 0.1692, 0.4922], ["P", "16b", 0.0778, 0.4968, 0.0068], ["P", "16b", 0.097, 0.1729, 0.98]], "relaxed_in": "r²SCAN+rVV10", "starting_structure": "a measured one from the Crystallography Open Database"}, "values": {"formation_energy_with_its_atom_put_in_its_element_eV": 1.71, "the_same_with_no_atom_moved_eV": 1.99, "element_as": "black P (space group Cmce; measured enthalpies usually start from red P or else from white P, which lies higher)", "change_of_net_moment_muB": null}, "ground_state": {"method": "r²SCAN+rVV10", "program": "dft", "energy_above_hull_meV_per_atom": 0, "magnetic_order": "none"}, "notes_on_the_results": {"notes": ["Of the sites that DFT relaxed, the cheapest is P2.", "Relaxing moves the nearest atom, P, by 0.04 Å inwards.", "It has no moment in this cell, where both spins share an odd number of electrons equally, though a lone vacancy would have at least one unpaired. The crystal's gap in r²SCAN+rVV10 is 0.65 eV, and the vacancy leaves 1.0 electrons in the conduction band or near it. Electrons or holes crowd the band of so small a cell, and an estimate of that, 0.14 eV, has been taken off the energy. Even so, the vacancy's energy can lie 0.5 eV from a lone one's.", "A learned potential (PET-OMat) gave DFT its first guesses, and found no other low minimum by pushing the atoms around this vacancy. From the undistorted crystal, DFT reached the same energy. Also relaxed: P1, 0.26 eV higher (its largest move is P's 0.21 Å).", "The remaining notes are on the crystal's structure and ground state.", "At its size, the gap in r²SCAN+rVV10 is typically 20 to 40% too narrow, by our tests, and can be under half the real one."]}, "run_times": {"this_property": ["The learned potential PET-OMat, relaxations of a supercell with a vacancy (69 atoms, 2 defect positions): 37 s on 16 vCPUs (AMD EPYC).", "r²SCAN+rVV10 relaxation in a fixed cell, 5 runs (9 k-points): from 45 s (70 atoms, 5 steps) to 2.2 min (69 atoms, spin-polarised, 5 steps) on 16 vCPUs (AMD EPYC), summing to 5.7 min.", "r²SCAN+rVV10 single point, 11 runs: from 12 s (14 atoms, 160 k-points) to 2.6 min (69 atoms, 32 k-points, spin-polarised) on 16 vCPUs, summing to 14 min.", "r²SCAN+rVV10 single point (14 atoms, 45 k-points): 13 s on 4 vCPUs (AMD EPYC).", "Together these used 5.5 vCPU-hours.", "Its runs, timed or not, include those on the perfect crystal, but not any shared ones behind its element's energy."]}}